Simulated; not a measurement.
{"formula": "Pt2RhGa", "space_group": "Fmmm", "property": "orbital make-up of the electronic states", "method": {"name": "r²SCAN, with Löwdin's projections of the states", "program": "our DFT code", "known_error": "In our tests on 61 crystals, our DFT code and VASP agreed within 0.05 eV on a centre and 1 point on a share nine times in ten, but another choice of orbitals often changes a share by 10 to 60% of itself, and typically moves a centre by 0.1 eV, or by 0.3 for an early metal's d and 0.7 for a metal's p."}, "notes": ["Our DFT code projects the states on free atoms' orbitals, made orthogonal by Löwdin's method, and our own script averages over energy, so counts and shares are approximate.", "A shell's centre is the mean energy of the middle 80% of its filled states, over all its element's atoms, and its marks are the means around their 10% and 90% points. Its count includes its share of the bonds, so a formally empty shell has one too.", "Energies are from the Fermi level, and states are counted down to −12 eV, or −17 for Ga 4s and Ga 4p. A shell may have gaps between its marks, so its centre is a mean and needn't be a level. Weight in a distant band can pull a mark far out, and the centre too.", "Densities of states are of both spins, and are converged to about 5%, except beside narrow peaks and in dips. Those at the Fermi level are averaged over about 0.1 eV, so beside a steep edge they take in its tail.", "The rest of the states lies in shells that aren't named, such as most elements' outer s, or in no orbital, as between the atoms. Most metals' empty p shells aren't projected on, so their neighbours' counts and shares take in part of that weight.", "These states are calculated without spin–orbit coupling, which would split Pt 5d."], "structure": {"cell": {"a": 7.436, "b": 7.748, "c": 8.111}, "sites": [["Pt", "8f", 0.25, 0.25, 0.25], ["Pt", "8h", 0, 0.1982, 0], ["Rh", "8g", 0.3088, 0, 0], ["Ga", "8i", 0, 0, 0.2473]], "relaxed_in": "r²SCAN", "starting_structure": "a calculated one from the Alexandria database"}, "values": {"filled_shells": {"Pt 5d": {"electrons_per_atom": 8.9, "centre_eV": -3.41, "lower_mark_eV": -5.7, "upper_mark_eV": -1.0}, "Rh 4d": {"electrons_per_atom": 8.3, "centre_eV": -2.45, "lower_mark_eV": -5.3, "upper_mark_eV": -0.5}, "Ga 4s": {"electrons_per_atom": 1.2, "centre_eV": -7.24, "lower_mark_eV": -9.5, "upper_mark_eV": -1.2}, "Ga 4p": {"electrons_per_atom": 2.1, "centre_eV": -4.48, "lower_mark_eV": -7.2, "upper_mark_eV": -1.4}}, "states_at_the_fermi_level_per_eV_per_atom": 0.63, "mean_states_per_eV_per_atom_in_ranges_from_the_fermi_level": {"−1.5 to 0 eV": 1.08, "−0.3 to 0 eV": 0.89, "0 to 0.3 eV": 0.53, "0 to 1.5 eV": 0.37}, "shares_at_the_fermi_level_percent": {"Pt 5d": 44, "Rh 4d": 43, "Ga 4p": 5, "Ga 4s": 2, "the rest": 6}, "states_at_the_fermi_level_per_eV_per_atom_of_its_element": {"Pt 5d": 0.55, "Rh 4d": 1.08, "Ga 4s": 0.057, "Ga 4p": 0.13}}, "ground_state": {"method": "r²SCAN", "program": "our DFT code", "energy_above_hull_meV_per_atom": 4, "magnetic_order": "none"}, "notes_on_the_results": {"notes": ["Within 1.5 eV of the Fermi level the density of states, per eV and atom and averaged over about 0.1 eV, is highest (1.41) at −0.95 eV. Within 1.5 eV of the Fermi level it is lowest (0.12) at +1.25 eV."]}, "run_times": {"this_property": ["Our DFT code, r²SCAN single point with density of states (8 atoms, 9×9×9 k-mesh, 16×16×16 k-mesh for the density of states): 26 s on 16 vCPUs (AMD EPYC)."]}}